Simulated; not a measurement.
{"formula": "MnSnGeO6", "space_group": "P4_2nm", "property": "surface energy and band edges", "of": {"face": "(1 0 0)", "termination": "2 O, with O at 0.09 Å beneath it as cut"}, "method": {"name": "r²SCAN+U (U = 1.7 eV on Mn) on a slab, with HSE06 for the band edges that are marked so", "program": "dft", "known_error": "Magnets with a gap are untested, and on ten faces of other crystals ionisation energies were on average 0.8 eV too low in r²SCAN and 0.4 eV off in HSE06, and up to 1.7 and 1.1 too low. No slab in those tests had a U."}, "notes": ["The slab was started in the crystal's magnetic order, and no other was tried at the face.", "The moments are sizes, for each element's outermost atoms, however deep those lie. Each is within a sphere whose radius is about 0.4 of its atom's shortest bond, so a change in that bond at the face changes the value by that alone.", "The cut breaks 4.9 Ge–O (1.91 Å), 4.9 Mn–O (1.92 Å) and 4.9 Sn–O (2.04 Å) bonds per nm², for the two new faces together.", "With a U, the d or f electrons at a face may have several states, and no other was sought.", "The slab is bare and stoichiometric. A learned potential (PET-OMat) chose its cut and starting positions, from which r²SCAN+U relaxed it, with its middle held. A reconstruction may have been missed.", "The values leave out spin–orbit coupling.", "The remaining notes are on the crystal's structure and ground state.", "In our tests on oxides, the gap in r²SCAN with a U missed measured ones by 0.5 eV on average, and was about as often too wide as too narrow.", "r²SCAN+U can choose the wrong magnetic order, or give one to a crystal that really has none."], "structure": {"cell": {"a": 4.526, "c": 8.97}, "sites": [["Mn", "2a", 0, 0, 0], ["Sn", "2a", 0, 0, 0.3329], ["Ge", "2a", 0, 0, 0.6657], ["O", "4c", 0.1815, 0.1815, 0.8316], ["O", "4c", 0.2003, 0.2003, 0.5096], ["O", "4c", 0.2014, 0.2014, 0.1571]], "relaxed_in": "r²SCAN+U (U = 1.7 eV on Mn)", "starting_structure": "a calculated one from the Alexandria database", "slab": {"atoms": 90, "thickness_A": 22.6, "surface_cell": {"a": 4.53, "b": 8.97, "gamma": 90.0}}}, "values": {"surface_energy_J_per_m2": 1.26, "ionisation_energy_eV": 7.92, "electron_affinity_eV": 6.73, "ionisation_energy_hse06_eV": 8.8, "electron_affinity_hse06_eV": 6.46, "gap_at_face_eV": 1.19, "tensile_surface_stress_averaged_over_directions_N_per_m": 1.6, "outer_atoms_move_out_from_slab_middle_A": {"O": 0.1}, "moment_within_spheres_of_topmost_atoms_μB": {"Mn": 2.55}, "their_moment_within_spheres_in_the_crystal_μB": {"Mn": 2.64}}, "ground_state": {"method": "r²SCAN+U", "program": "dft", "energy_above_hull_meV_per_atom": 42, "magnetic_order": "ferromagnetic"}, "run_times": {"this_property": ["The learned potential PET-OMat, first guess at the structure, which DFT may not use (18 atoms): 11 s on 4 vCPUs (AMD EPYC).", "The learned potential PET-OMat, screening and relaxations of candidate slabs, 4 runs: from 79 s (at most 96 atoms, 1 face) to 3.8 min (at most 96 atoms, 10 faces) on 16 vCPUs (AMD EPYC), summing to 10 min.", "r²SCAN+U relaxation in a fixed cell, 6 runs (spin-polarised, cell with vacuum): from 28 s (54 atoms, 8 k-points, 5 steps) to 4.8 min (108 atoms, 12 k-points, 8 steps) on 16 vCPUs, summing to 14 min.", "r²SCAN+U single point, 12 runs (spin-polarised): from 23 s (54 atoms, 6 k-points, cell with vacuum) to 16 min (90 atoms, 72 k-points, cell with vacuum) on 16 vCPUs, summing to 36 min.", "r²SCAN+U single point, 4 runs (18 atoms, spin-polarised): from 24 s (90 k-points) to 2.0 min (220 k-points) on 4 vCPUs (Intel Xeon), summing to 4.7 min.", "r²SCAN+U single point with band energies, 3 runs (spin-polarised, cell with vacuum): from 4.8 min (90 atoms, 21 k-points, bands at 18 k-points) to 7.6 min (108 atoms, 20 k-points, bands at 16 k-points) on 16 vCPUs (Intel Xeon), summing to 19 min.", "r²SCAN+U single point with band energies (18 atoms, 75 k-points, bands at 1 k-point, spin-polarised): 16 s on 4 vCPUs (Intel Xeon).", "HSE06 single point with band energies (18 atoms, 75 k-points, bands at 1 k-point, spin-polarised): 54 s on 16 vCPUs (Intel Xeon).", "HSE06 single point with band energies (18 atoms, 75 k-points, bands at 1 k-point, spin-polarised): 85 s on 16 vCPUs (AMD EPYC).", "HSE06 single point, 3 runs (spin-polarised, cell with vacuum): from 3.4 min (54 atoms, 6 k-points) to 10 min (54 atoms, 8 k-points) on 16 vCPUs, summing to 17 min.", "Together these used 27 vCPU-hours.", "These runs were for 3 cuts of its faces together."]}}